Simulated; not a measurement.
{"formula": "GeBSe4", "space_group": "I4_1/a", "property": "band gap", "method": {"name": "HSE06, without phonons or spin–orbit coupling", "program": "dft", "known_error": "In our tests HSE06 closed several narrow gaps, of up to 0.3 eV, and an optical one of 0.75 eV. A zero can also be false where the real crystal has a lower symmetry."}, "notes": ["The calculation keeps the crystal's symmetry, so it could miss a gap that needs orbitals or charges to order, or atoms to pair."], "values": {"band_gap_eV": 0.0}, "structure": {"origin_choice": 2, "cell": {"a": 4.836, "c": 23.168}, "sites": [["Ge", "4a", 0, 0.25, 0.125], ["B", "4b", 0, 0.25, 0.625], ["Se", "16f", 0.2226, 0.0251, 0.6857]], "relaxed_in": "r²SCAN+rVV10", "starting_structure": "a calculated one from the Alexandria database"}, "ground_state": {"method": "r²SCAN+rVV10", "program": "dft", "energy_above_hull_meV_per_atom": 77, "band_gap_eV": 0.0, "magnetic_order": "none"}, "notes_on_the_results": {"notes": ["The remaining notes are on the crystal's structure and ground state.", "The crystal's relaxation began in space group P-1 with 12 atoms in the primitive cell, and ended within 0.03 Å of the higher symmetry of space group I4_1/a."]}, "run_times": {"this_property": ["HSE06 single point with band energies (12 atoms, 60 k-points, bands at 6 k-points): 40 s on 16 vCPUs (AMD EPYC)."]}}